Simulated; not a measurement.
{"formula": "La2PaN4", "space_group": "Pbam", "property": "relaxed structure and formation energy", "method": {"name": "r²SCAN", "program": "dft", "known_error": "On compounds of Pa to Cm in our tests, with or without rVV10, it missed over 50 measured formation enthalpies by 0.07 to 0.08 eV per atom and 147 volumes by 2.2% on average. Its competing phases and elements may have used any of our builds. Put on one zero, their energies agreed within 0.13 meV per atom in nine of ten, but about one magnetic run in fifty ended in another state."}, "notes": ["A learned potential took the relaxation's first steps, and DFT finished it. No distortion of lower symmetry was looked for, except any that an order of spins or orbitals brings, so the crystal may be unstable against one.", "The values with spin–orbit coupling rest on a further run, with no atom moved and the spins started along c. All the others leave it out. With Pa to Cm we haven't tested the coupling's effect on the formation energy against measurement, and it can differ much between functionals and between programs.", "The hull is built from a list of measured and predicted phases of these elements, in the same method. Most of those were relaxed by a learned potential and then loosely by DFT, which in a few left the potential's cell as it was.", "In our tests the cohesive energies of Th to Cm missed by up to 1 eV per atom.", "A label such as N1 counts that element's sites, in the structure's order.", "The formation energy is relative to double hcp La, tetragonal Pa and N₂ molecules.", "Our list of phases has no other structure of this formula, so none was compared.", "Few compounds of Pa have been made, so a missing competing phase is likelier than usual.", "Protactinium has no stable isotope, so this crystal is radioactive.", "r²SCAN can give a metal moments that are too large, or that the real one lacks, and can choose the wrong order."], "caution": "Some of these results are doubtful; see the notes after them.", "values": {"formation_energy_eV_per_atom": -1.574, "energy_above_hull_meV_per_atom": 72, "cohesive_energy_eV_per_atom": 6.34, "band_gap_eV": 0.0, "states_at_fermi_level_per_eV_per_atom": 0.19, "unenhanced_sommerfeld_coefficient_mJ_per_K2_per_mol_of_atoms": 0.46, "density_g_per_cm3": 8.02, "volume_Å3_per_atom": 16.7, "magnetic_order": "antiferromagnetic", "kind_of_order_is_decided_in_this_method": false, "net_moment_μB_per_formula_unit": 0.0, "formation_energy_with_spin_orbit_eV_per_atom": -1.603, "band_gap_with_spin_orbit_eV": 0.0, "states_at_fermi_level_with_spin_orbit_per_eV_per_atom": 0.24, "dimensions_of_bonding": 3, "is_polar": false, "nearest_neighbours_Å": {"Pa–N": 2.15, "La–N": 2.45}, "neighbours": {"La": "7 N (6 at 2.45 to 2.62 and 1 at 3.12 Å), 5 La (2 at 3.45, 2 at 3.67 and 1 at 3.68 Å) and 4 Pa (2 at 3.74 and 2 at 3.85 Å)", "Pa": "6 N (2 at 2.15 and 4 at 2.35 Å), 2 Pa at 3.67 Å and 8 La (4 at 3.74 and 4 at 3.85 Å) [PaN₆ octahedron, angles 77 to 103°]", "N1": "2 Pa at 2.35 Å and 3 La (1 at 2.45, 1 at 2.58 and 1 at 3.12 Å)", "N2": "1 Pa at 2.15 Å and 4 La (2 at 2.60 and 2 at 2.62 Å)"}, "lowest_mixture_of_other_formulas": [{"formula": "La3Pa3N8", "space_group": "Pm", "share_of_atoms": 0.667, "formation_energy_eV_per_atom": -1.807, "structure_is_from": "our own calculations"}, {"formula": "LaN", "space_group": "I4mm", "share_of_atoms": 0.191, "formation_energy_eV_per_atom": -1.531, "structure_is_from": "our own calculations"}, {"formula": "LaN2", "space_group": "C2/c", "share_of_atoms": 0.143, "formation_energy_eV_per_atom": -1.047, "structure_is_from": "OQMD"}], "energy_above_that_mixture_meV_per_atom": 72}, "structure": {"cell": {"a": 6.152, "b": 10.344, "c": 3.674}, "sites": [["La", "4g", 0.0592, 0.3257, 0], ["Pa", "2b", 0, 0, 0.5], ["N", "4g", 0.2289, 0.0415, 0], ["N", "4h", 0.1427, 0.8099, 0.5]], "relaxed_in": "r²SCAN", "before_relaxation": {"source": "a calculated one from the Alexandria database", "space_group": "Pbam", "cell": {"a": 6.128, "b": 10.453, "c": 3.663}, "sites": [["La", "4g", 0.0551, 0.3254, 0], ["Pa", "2b", 0, 0, 0.5], ["N", "4g", 0.2306, 0.0387, 0], ["N", "4h", 0.1473, 0.8098, 0.5]]}}, "notes_on_the_results": {"notes": ["The states at the Fermi level are averaged over about 0.1 eV. Its bands overlap so little that this average may be what gives it most of them, so they and the Sommerfeld coefficient are only rough.", "Through its 7 N, La shares faces with 2 La, edges with 3 La and 4 Pa, and corners with 6 La and 2 Pa. Through its 6 N, Pa shares edges with 8 La and 2 Pa, and corners with 4 La.", "The LaN in the mixture lies 12 meV per atom below a measured form, which is in space group Fm-3m (COD 1537959).", "The magnetic order is undecided, since the lowest states are too close to rank with confidence.", "It has no gap, as the valence and conduction bands overlap, by at least 0.07 eV. DFT can miss strong correlation in the 5f bands of protactinium, so the real states at the Fermi level may be quite different.", "With spin–orbit coupling it has no gap, as the valence and conduction bands touch. Without it there is none, as they overlap by at least 0.07 eV.", "Its bands, in r²SCAN, touch or overlap only slightly, and that functional can close a real gap."]}, "run_times": {"relaxation_and_ground_state": ["The learned potential PET-MAD, first guess at the structure, which DFT may not use (14 atoms): 10 s on 4 vCPUs (AMD EPYC).", "r²SCAN single point, 2 runs (14 atoms): 18 s (192 k-points, light settings) and 23 s (48 k-points, spin-polarised) on 4 vCPUs (Intel Xeon).", "r²SCAN single point, 18 runs (spin-polarised): from 11 s (14 atoms, 192 k-points, light settings) to 57 s (28 atoms, 96 k-points, light settings) on 16 vCPUs (Intel Xeon), summing to 8.9 min.", "r²SCAN relaxation (14 atoms, 180 k-points, spin-polarised, 6 steps): 32 s on 16 vCPUs (Intel Xeon).", "r²SCAN single point with band energies, 3 runs (28 atoms, 180 k-points, spin-polarised): from 46 s (bands at 7 k-points) to 1.9 min (bands at 110 k-points) on 16 vCPUs (Intel Xeon), summing to 3.9 min.", "r²SCAN single point with density of states (28 atoms, 54 k-points, 432-point k-mesh for the density of states, spin-polarised): 71 s on 16 vCPUs (Intel Xeon).", "r²SCAN+SOC single point with density of states (28 atoms, 54 k-points, 432-point k-mesh for the density of states): 19 min on 16 vCPUs (Intel Xeon).", "r²SCAN+SOC single point with band energies (28 atoms, 54 k-points, bands at 13 k-points): 1.9 min on 16 vCPUs (Intel Xeon).", "Together these used 9.6 vCPU-hours."]}}